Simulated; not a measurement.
{"formula": "W3O8", "space_group": "P2/c", "property": "refractive index and optical absorption", "method": {"name": "r²SCAN+U by independent particles, moved to HSE06's gap, without excitons, local fields, phonons or spin–orbit coupling", "program": "dft", "known_error": "We have no test on magnets, and in our tests on 54 other crystals with direct gaps over 1.2 eV, it missed the refractive index measured below the gap by 3% on average."}, "notes": ["In a magnet one shift for all transitions is crude, and those within an ion's own shell, which colour many such crystals, are missing. If p, d or f levels of W form a band edge, spin–orbit coupling mixes them, which can brighten a weak or forbidden transition, though not one that parity forbids, and can shrink the spread between polarisations.", "Spin–orbit coupling, which is left out, may change the gap and this spectrum.", "The onsets share the error of HSE06's gap. In our one test on a magnet of a 4d or 5d metal HSE06's gap was about 2 eV wider than the measured one, and in 44 magnetic insulators of 3d metals it missed by 0.7 eV on average.", "The remaining notes are on the crystal's structure and ground state.", "The gap in r²SCAN+U may be too narrow, but a U on Mo or W can also open a gap in a crystal that is really a metal.", "The magnetic orders were compared without spin–orbit coupling, which is strong on W, and can change which is lowest.", "r²SCAN+U can choose the wrong magnetic order, or give one to a crystal that really has none."], "caution": "Some of these results are doubtful; see the notes after them.", "values": {"refractive_index_at_long_wavelengths": 2.57, "electronic_permittivity": 6.61, "refractive_index_at_589_nm": 2.62, "refractive_index_at_589_nm_by_polarisation": {"nearly perpendicular to the bc plane": 2.53, "along b": 2.63, "at 5° from c": 2.71}, "birefringence_at_long_wavelengths": 0.388, "birefringence_at_589_nm": 0.175, "abbe_number": null, "onset_of_direct_absorption_at_1_per_μm_eV": 1.24, "onset_above_band_gap_eV": 0.08, "onset_of_direct_absorption_at_10_per_μm_eV": 1.97, "direct_absorption_at_589_nm_per_μm": 12, "efficiency_of_an_ideal_solar_cell_0.5_μm_thick_by_direct_absorption_percent": 28.5}, "structure": {"cell": {"a": 4.915, "b": 5.794, "c": 10.591, "beta": 117.16}, "sites": [["W", "2e", 0, 0.162, 0.25], ["W", "4g", 0.2499, 0.3222, 0.987], ["O", "4g", 0.0017, 0.0972, 0.8782], ["O", "4g", 0.0228, 0.3928, 0.1054], ["O", "4g", 0.4536, 0.1589, 0.3707], ["O", "4g", 0.4522, 0.392, 0.8894]], "relaxed_in": "r²SCAN+U (U = 3 eV on W)", "starting_structure": "a calculated one from the Materials Project"}, "ground_state": {"method": "r²SCAN+U", "program": "dft", "energy_above_hull_meV_per_atom": 88, "magnetic_order": "antiferromagnetic"}, "notes_on_the_results": {"notes": ["Every transition is moved down by 0.38 eV, which makes the least direct gap 1.20 eV, as in HSE06. The band gap in HSE06 is 1.16 eV, and without phonons nothing is absorbed between the two.", "The transition across r²SCAN+U's least direct gap is forbidden or nearly so: its Kane energy 2|p|²/m is under 0.01 eV. The first transition at that point whose mean Kane energy is 1 eV or more lies 2.65 eV higher.", "Some polarisation reaches 1 per μm at 1.23 eV, and at 1.84 eV all of them do, a spread of 0.61 eV. The first polarisation lies at 41° from c and the last at 29° from c, 70° apart. In between, the strongest absorption falls back to 1.4 per μm, at 1.28 eV.", "Up to 8 eV, the mean ε₂, smoothed by 0.1 eV, has peaks of 3.1 at 2.1 eV and 7.5 at 4.9 eV.", "Light of 589 nm lies above the direct gap, so the index there is the real part of a complex one, which we haven't tested and which can change fast with the wavelength. The mean index doesn't rise from 656 nm to 486, where it is 2.87 and 2.51, so it has no Abbe number.", "Sunlight (AM1.5G) offers 42.1 mA/cm² above the band gap of 1.16 eV, of which a film 500 nm thick on a mirror, with no reflection at its front, absorbs 36.0. With only the radiative loss of a perfect absorber with that gap, a film's efficiency would be 28.5%.", "HSE06 can hold up moments and open a false gap in a compound of a 4d or 5d metal that is really a metal, as many ruthenates and molybdates are.", "The remaining notes are on the crystal's structure and ground state.", "Another structure of this formula, one from the Materials Project in space group Cmmm, lies 73 meV per atom below the crystal.", "Another structure of this formula, one from the Materials Project in space group Pbam, lies 61 meV per atom below the crystal."]}, "run_times": {"this_property": ["HSE06 single point with band energies, 2 runs (44 atoms, 20 k-points, bands at 9 k-points, spin-polarised): 60 s to 1.7 min each on 32 vCPUs.", "PBEsol+U single point, 2 runs (44 atoms, 6 k-points, spin-polarised): 10 to 16 s each on 4 vCPUs (AMD EPYC).", "PBEsol+U search for the lowest filling of the orbitals (44 atoms, 6 k-points, spin-polarised, light settings): 3.5 min on 4 vCPUs (AMD EPYC).", "r²SCAN+U single point with independent-particle optics (44 atoms, 96 k-points, 48-point k-mesh for the optics, 360 bands, k·p interpolation between the k-points, spin-polarised): 5.5 min on 16 vCPUs (Intel Xeon).", "r²SCAN+U single point with independent-particle optics (44 atoms, 96 k-points, 1 k-point for the optics, 120 empty bands, spin-polarised): 2.1 min on 16 vCPUs (Intel Xeon).", "Together these used 3.7 vCPU-hours."]}}